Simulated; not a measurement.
{"formula": "InRhF6", "space_group": "C2/m", "property": "relaxed structure and formation energy", "method": {"name": "r²SCAN+rVV10", "program": "dft", "known_error": "On layered crystals in our tests, it missed measured formation enthalpies by 0.08 eV per atom and volumes by 1.9% on average; but in 131 F-rich crystals, r²SCAN+rVV10, mostly without a U, made every volume smaller than the measured one, by 6% on average. Its competing phases and elements may have used any of our builds. Put on one zero, their energies agreed within 0.13 meV per atom in nine of ten, but about one magnetic run in fifty ended in another state."}, "notes": ["A learned potential took the relaxation's first steps, and DFT finished it. No distortion of lower symmetry was looked for, except any that an order of spins or orbitals brings, so the crystal may be unstable against one.", "The hull is built from a list of measured and predicted phases of these elements, in the same method. Most of those were relaxed by a learned potential and then loosely by DFT, which in a few left the potential's cell as it was.", "In our tests the cohesive energies of 22 transition metals missed by 0.4 eV per atom on average, and a compound carries its elements' errors in proportion.", "A label such as F1 counts that element's sites, in the structure's order.", "The formation energy is relative to fcc In, fcc Rh and F₂ molecules.", "Our list of phases has no other structure of this formula, so none was compared.", "In our tests on compounds of Rh, Ir, Pd, Pt or Au with oxygen or a halogen, the gap in r²SCAN+rVV10 was typically 30 to 50% narrower than HSE06's, which may itself be too wide."], "structure": {"cell": {"a": 5.138, "b": 8.075, "c": 5.105, "beta": 102.98}, "sites": [["In", "2a", 0, 0, 0], ["Rh", "2d", 0, 0.5, 0.5], ["F", "4i", 0.2292, 0, 0.718], ["F", "8j", 0.2223, 0.3422, 0.7536]], "relaxed_in": "r²SCAN+rVV10", "before_relaxation": {"source": "a calculated one from the Alexandria database", "space_group": "C2/m", "cell": {"a": 5.255, "b": 8.499, "c": 5.191, "beta": 103.09}, "sites": [["In", "2a", 0, 0, 0], ["Rh", "2d", 0, 0.5, 0.5], ["F", "4i", 0.2357, 0, 0.7241], ["F", "8j", 0.2267, 0.3484, 0.7497]]}}, "values": {"formation_energy_eV_per_atom": -2.258, "energy_above_hull_meV_per_atom": 79, "cohesive_energy_eV_per_atom": 3.98, "band_gap_eV": 2.17, "gap_is_direct": false, "least_direct_gap_eV": 2.25, "density_g_per_cm3": 5.34, "volume_Å3_per_atom": 12.9, "magnetic_order": "none", "dimensions_of_bonding": 2, "is_polar": false, "nearest_neighbours_Å": {"Rh–F": 1.97, "In–F": 2.05}, "neighbours": {"In": "6 F (2 at 2.05 and 4 at 2.11 Å) [InF₆ octahedron, angles 74 to 106°]", "Rh": "6 F (2 at 1.97 and 4 at 1.98 Å) [RhF₆ octahedron, angles 80 to 100°]", "F1": "1 Rh at 1.97 Å and 1 In at 2.05 Å (Rh–F–In 170°)", "F2": "1 Rh at 1.98 Å and 1 In at 2.11 Å (Rh–F–In 102°)"}, "shortest_distances_of_other_pairs_Å": {"In–Rh": 3.19}, "lowest_mixture_of_other_formulas": [{"formula": "RhF3", "space_group": "R-3c", "share_of_atoms": 0.5, "formation_energy_eV_per_atom": -1.832, "structure_is_from": "the Materials Project"}, {"formula": "InF3", "space_group": "Pnma", "share_of_atoms": 0.5, "formation_energy_eV_per_atom": -2.841, "structure_is_by_analogy": true}], "energy_above_that_mixture_meV_per_atom": 79}, "notes_on_the_results": {"notes": ["Through its 6 F, In shares edges with 2 Rh, and corners with 2 Rh. Through its 6 F, Rh shares edges with 2 In, and corners with 2 In.", "The strongest bonds, judged by their lengths, form layers, and the shortest contact between those is F–F at 2.77 Å.", "The InF₃ in the mixture lies 9 meV per atom below a measured form, which is in space group R-3c (COD 1535574).", "No moments survive from a start with parallel spins.", "The band gap is indirect, from Γ to a point near k = (0.48, 0, −0.46). The least direct gap lies at a point near k = (0.47, 0, −0.48). Here k is in the reciprocal axes of the conventional cell."]}, "run_times": {"relaxation_and_ground_state": ["The learned potential PET-MAD, first guess at the structure, which DFT may not use (8 atoms): 16 s on 4 vCPUs (AMD EPYC).", "r²SCAN+rVV10 single point (8 atoms, 96 k-points, spin-polarised): 11 s on 4 vCPUs (AMD EPYC).", "r²SCAN+rVV10 relaxation (8 atoms, 96 k-points, 7 steps): 16 s on 4 vCPUs (AMD EPYC).", "r²SCAN+rVV10 relaxation (8 atoms, 378 k-points, 2 steps): 7 s on 16 vCPUs (AMD EPYC).", "r²SCAN+rVV10 single point with band energies, 2 runs (8 atoms, 96 k-points): 8 s (bands at 16 k-points) and 12 s (bands at 151 k-points) on 4 vCPUs (AMD EPYC).", "Together these used 6.1 vCPU-minutes."]}}